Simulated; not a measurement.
{"formula": "Nb2S9", "space_group": "P-1", "property": "point defect", "of": {"defect": "Cl on S's site", "site": ["S", "2i", 0.3978, 0.0927, 0.2061]}, "method": {"name": "r²SCAN+rVV10 supercell at one k-point, searched from several starting structures in PBEsol, corrected for its size, and set against HSE06's band edges", "program": "VASP 6.6.1, with our DFT code for the band edges and the permittivity, and pydefect 0.10.1 for the correction"}, "notes": ["Only the nearest neighbours are listed, so longer bonds may be left out.", "The remaining notes are on the crystal's structure and ground state.", "The gap in r²SCAN+rVV10 is typically 20 to 30% too narrow, by our tests."], "caution": "Some of these results are doubtful; see the notes after them.", "structure": {"cell": {"a": 7.793, "b": 8.143, "c": 7.886, "alpha": 98.66, "beta": 91.12, "gamma": 94.31}, "sites": [["Nb", "2i", 0.0921, 0.1371, 0.1006], ["Nb", "2i", 0.4133, 0.3958, 0.3591], ["S", "2i", 0.0087, 0.5847, 0.7934], ["S", "2i", 0.0323, 0.8592, 0.1928], ["S", "2i", 0.0916, 0.3104, 0.4102], ["S", "2i", 0.1781, 0.0031, 0.8114], ["S", "2i", 0.2301, 0.4304, 0.084], ["S", "2i", 0.3503, 0.6933, 0.4632], ["S", "2i", 0.3978, 0.0927, 0.2061], ["S", "2i", 0.4258, 0.3343, 0.6635], ["S", "2i", 0.4398, 0.7371, 0.8947]], "relaxed_in": "r²SCAN+rVV10", "starting_structure": "a guess, made by putting other elements into another crystal's structure, and relaxing or resizing it with learned potentials"}, "values": {"host_band_gap_eV": 2.04, "stable_charges": [0, -1], "transition_levels": [{"charges": "0/-1", "above_valence_band_eV": 0.69, "below_conduction_band_eV": 1.35}], "formation_energy_with_fermi_level_at_valence_band_top_eV": {"+1": 0.66, "0": 0.51, "-1": 1.2}, "formation_energy_with_fermi_level_in_mid_gap_eV": 0.18, "growth_for_these_energies": {"favours_the_defect": "most", "chemical_potentials_from_elements_at_0_K_eV": {"Cl": -1.26, "S": 0.0}, "in_equilibrium_with": ["the phases into which the crystal would decompose, in its place", "elemental S", "solid NbS₃ from the Materials Project", "solid NbS₂Cl₂ from the Materials Project"]}, "unpaired_electrons": {"0": 1, "-1": 0}, "capture_of_a_carrier": {"charge_before": 0, "captures": "electron", "zero_phonon_line_eV": 1.35, "relaxation_energy_eV": 0.19, "mean_phonon_energy_meV": 34, "huang_rhys_factor": 5.5, "classical_barrier_to_nonradiative_capture_eV": 1.84, "emission_peak_if_radiative_eV": 1.17, "emission_width_at_300_K_eV": 0.25}}, "ground_state": {"method": "r²SCAN+rVV10", "program": "our DFT code", "energy_above_hull_meV_per_atom": 26, "magnetic_order": "none"}, "notes_on_the_results": {"notes": ["Charges from +1 to −1 were calculated, in a supercell of 66 atoms whose images lie 11.2 Å apart. There, at one mean-value k-point, away from Γ, VASP relaxed twelve defect structures with PBEsol, and then, with r²SCAN+rVV10, the best at each charge that the defect held. A relaxation stops, often at its first step in the second functional, once it is predicted to gain under 4 meV more in the first or 8 meV in the second, and that gain is counted. One that runs out of steps may have up to 50 meV left. The size correction (after Kumagai and Oba) uses a static permittivity of 5.3 to 9.1 by axis. Of three sites it is on the one that is lowest at a charge of +1, by 0.21 and 0.52 eV in PBEsol. Its other charges were started only there, and on another site its levels may differ. Of the nine sites that S has, only three were calculated.", "Aligned by the mean electrostatic potential, HSE06's valence-band top lies 0.35 eV below r²SCAN+rVV10's, and its conduction-band bottom 0.37 eV above r²SCAN+rVV10's, whose gap is 1.33 eV with the supercell's settings. Unless it is said below, a deep level stays put while those edges move, so its depth changes by that edge's shift.", "No positive state was found to be stable in the gap (though the crossing (+1/0) lies only 0.15 eV inside the valence band).", "At a charge of 0, with one unpaired electron and 68% of the atoms' spin on two Nb, it has 2 Nb at 2.58 Å and 1 S at 3.12 Å, where S had 1 S at 2.06 Å and 2 Nb at 2.57 Å, and lies 0.6 Å off the site, and one S atom has moved 0.9 Å off its site. At a charge of −1, it has 2 Nb at 2.57 to 2.65 Å and 1 S at 3.10 Å, where S had 1 S at 2.06 Å and 2 Nb at 2.57 Å, and lies 0.6 Å off the site, and one S atom has moved 0.9 Å off its site.", "At a charge of +1 it or the atoms near it can rearrange, but the best such structure that was found misses being stable by 0.15 eV where it comes nearest: it has 2 Nb at 2.56 to 2.61 Å and 1 S at 3.07 Å, where S had 1 S at 2.06 Å and 2 Nb at 2.57 Å, and 2 S atoms have moved 0.9 to 1.1 Å off their sites.", "These energies put the crystal 26 meV per atom above its competing phases of other formulas, which is within the functional's error, so it is taken as level with them, which narrows the chemical potentials' range or fixes them.", "At a charge of 0 the defect can capture an electron from the conduction-band bottom, which frees 1.35 eV. The atoms then move, by 1.5 amu^½ Å in mass-weighted distance, and give 0.19 eV to phonons, so the emission peaks at 1.17 eV. Of that relaxation, 0.03 eV is the correction for the cell's size, mostly for the ions' polarisation beyond it. The motion and its forces are only those within the cell. By the forces that set off that motion, the phonons' mean energy is 34 meV, and so the Huang–Rhys factor is 5.5. That makes the band 0.19 eV wide at half its height in the cold, and 0.25 eV at 300 K. The two states' parabolas cross 1.8 eV up, which is the classical barrier to capture without light. Any error in HSE06's gap passes into these energies. Stiff modes rule the phonons' mean energy, so the Huang–Rhys factor is a lower bound. The electron is taken from its band's edge, though by this method it first traps itself in this crystal, by 0.58 eV, which would lower the zero-phonon line by as much. In our tests in GaN, this method's emission peaks were 0.15 to 0.9 eV too low.", "Cl₂ is taken as no richer than at 1000 K and 1 bar, and all else is at 0 K. With the Fermi level less than 0.84 eV below the conduction-band bottom its energy is below zero, so it would form until it had pushed the Fermi level back. The supercell's shape and volume were held, and the strain around this Cl reaches its images, so the formation energies may be too high or too low."], "on_the_method": {"known_error": "Twenty donors' levels were 0.15 eV from measured ones on average, but the seven deeper than 0.1 eV were 0.4 off and the worst 1.4; formation energies were 0.5 eV off for Schottky and Frenkel pairs, nearly all in halides, and a like calculation of neutral oxygen vacancies was 0.8 eV off."}}, "run_times": {"this_property": ["Our DFT code, r²SCAN single point (22 atoms, 3×3×3 k-mesh): 8 s on 4 vCPUs (AMD EPYC).", "Our DFT code, r²SCAN single point (22 atoms, 90 k-points): 12 s on 16 vCPUs (AMD EPYC).", "Our DFT code, r²SCAN single point with band energies, 3 runs (22 atoms, 3×3×3 k-mesh): from 7 s (bands at 15 k-points) to 18 s (bands at 107 k-points) on 16 vCPUs (AMD EPYC), summing to 35 s.", "Our DFT code, HSE06 single point with band energies (22 atoms, 36 k-points, bands at 3 k-points): 4.4 min on 32 vCPUs (AMD EPYC).", "Our DFT code, r²SCAN single point with band energies (22 atoms, 48 k-points, bands at 4 k-points): 10 s on 16 vCPUs (AMD EPYC).", "Our DFT code, r²SCAN DFPT Γ-point phonons, permittivity and Born charges with their ground state (22 atoms, 48 k-points, further k-points of its own for the field's response): 2.6 min on 16 vCPUs (AMD EPYC).", "pydefect, finite-size charge corrections, 13 runs: 2 to 3 s each on 4 vCPUs (AMD EPYC), summing to 32 s.", "Its runs, timed or not, include those on the perfect crystal, and any on an element, but not those behind its hull of competing phases."]}}